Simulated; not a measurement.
{"formula": "RbIO4", "space_group": "I4_1/a", "property": "point defect", "of": {"defect": "O vacancy"}, "method": {"name": "r²SCAN supercell at one k-point, searched from several starting structures in PBEsol, corrected for its size, and set against HSE06's band edges", "program": "VASP 6.6.1, with our DFT code for the band edges and the permittivity, and pydefect 0.10.1 for the correction", "known_error": "Seven anion vacancies' levels were 0.6 eV from measured ones on average; formation energies were 0.5 eV off for Schottky and Frenkel pairs, nearly all in halides, and a like calculation of neutral oxygen vacancies was 0.8 eV off."}, "notes": ["Charges from +2 to 0 were calculated, in a supercell of 60 atoms whose images lie 11.4 Å apart. There, at one mean-value k-point, away from Γ, VASP relaxed five defect structures with PBEsol, and then, with r²SCAN, the best at each charge that the defect held. A relaxation stops, often at its first step in the second functional, once it is predicted to gain under 4 meV more in the first or 8 meV in the second, and that gain is counted. One that runs out of steps may have up to 50 meV left. The size correction (after Kumagai and Oba) uses a static permittivity of 4.9 to 5.6 by axis.", "The remaining notes are on the crystal's structure and ground state.", "The gap in r²SCAN is typically 20 to 30% too narrow, by our tests."], "caution": "Some of these results are doubtful; see the notes after them.", "values": {"host_band_gap_eV": 4.57, "stable_charges": [1, 0], "further_charges_may_be_stable": true, "transition_levels": [{"charges": "+1/0", "above_valence_band_eV": 1.21, "below_conduction_band_eV": 3.35}], "formation_energy_with_fermi_level_at_valence_band_top_eV": {"+1": -1.18, "0": 0.03}, "formation_energy_with_fermi_level_in_mid_gap_eV": 0.03, "growth_for_these_energies": {"chemical_potentials_from_elements_at_0_K_eV": {"O": 0.0}, "in_equilibrium_with": ["the phases into which the crystal would decompose, in its place"]}, "unpaired_electrons": {"+1": 1, "0": 0}, "capture_of_a_carrier": {"charge_before": 1, "captures": "electron", "zero_phonon_line_eV": 3.35, "relaxation_energy_eV": 0.7, "mean_phonon_energy_meV": 42, "huang_rhys_factor": 16.9, "classical_barrier_to_nonradiative_capture_eV": 2.49, "emission_peak_if_radiative_eV": 2.65, "emission_width_at_300_K_eV": 0.49}}, "structure": {"origin_choice": 2, "cell": {"a": 5.954, "c": 12.894}, "sites": [["Rb", "4a", 0, 0.25, 0.125], ["I", "4b", 0, 0.25, 0.625], ["O", "16f", 0.1263, 0.0386, 0.7027]], "relaxed_in": "r²SCAN", "starting_structure": "a measured one from the Crystallography Open Database"}, "ground_state": {"method": "r²SCAN", "program": "our DFT code", "energy_above_hull_meV_per_atom": 93, "magnetic_order": "none"}, "notes_on_the_results": {"notes": ["Aligned by the mean electrostatic potential, HSE06's valence-band top lies 0.85 eV below r²SCAN's, and its conduction-band bottom 0.45 eV above r²SCAN's, whose gap is 3.27 eV with the supercell's settings. These values leave out spin–orbit coupling, which hardly changes the ground state's gap. Unless it is said below, a deep level stays put while those edges move, so its depth changes by that edge's shift.", "At a charge of +1, with one unpaired electron and 85% of the atoms' spin on four O, its nearest I (at first 1.78 Å away) moves about 0.15 Å outwards. At a charge of 0, its nearest I (at first 1.78 Å away) moves by under 0.05 Å on average.", "By these energies the crystal can't form from I₂ and O₂ at 1000 K and 1 bar (−1.06 eV for I and −1.10 eV for O), so, of the growths that its competing phases allow, the one that needs the least of those gases is taken, whether or not it is the best. These energies put the crystal 88 meV per atom above its competing phases of other formulas, so it is taken as level with them, which narrows the chemical potentials' range or fixes them.", "At a charge of +1 the defect can capture an electron from the conduction-band bottom, which frees 3.35 eV. The atoms then move, by 4.9 amu^½ Å in mass-weighted distance, and give 0.70 eV to phonons, so the emission peaks at 2.65 eV. Of that relaxation, 0.33 eV is the correction for the cell's size, mostly for the ions' polarisation beyond it. The motion and its forces are only those within the cell. By the forces that set off that motion, the phonons' mean energy is 42 meV, and so the Huang–Rhys factor is 17. That makes the band 0.40 eV wide at half its height in the cold, and 0.49 eV at 300 K. The two states' parabolas cross 2.5 eV up, which is the classical barrier to capture without light. Any error in HSE06's gap passes into these energies. Stiff modes rule the phonons' mean energy, so the Huang–Rhys factor is a lower bound. In our tests in GaN, this method's emission peaks were 0.15 to 0.9 eV too low.", "No run was made at a negative charge, since the search stops where PBEsol shows no level of the defect's own for more electrons, so such a state isn't ruled out.", "With the Fermi level at the valence-band top, the formation energy is 0.51 eV at a charge of +2. By these runs that charge is never stable, and in a larger cell the defect may not keep it.", "With the Fermi level less than 1.18 eV above the valence-band top its energy is below zero, so it would form until it had pushed the Fermi level back. No growth is in equilibrium with so unstable a crystal. Its own atoms' chemical potentials are on average 0.09 eV higher than those that are used, and one element's may be many times that, which would shift the formation energies, but not the levels.", "By this method, the last hole at a charge of +1 is bound hardly more deeply, if at all, than one that traps itself in the perfect crystal, which gains 1.09 eV with its self-interaction avoided. So it may belong or pass to the host, and that charge may not be stable. HSE06 often makes so wide a gap too narrow, by a few tenths of an eV or, in the widest, by over 2 eV, so levels may lie further from one edge or both than is given, and one just inside the true gap may be missed. The edges' error also passes into the formation energies of charged states, and of those with a shallow or localised carrier."]}, "run_times": {"this_property": ["Our DFT code, r²SCAN single point (12 atoms, 36 k-points): 10 s on 4 vCPUs (Intel Xeon).", "Our DFT code, HSE06 single point with band energies (12 atoms, 32 k-points, bands at 1 k-point): 41 s on 16 vCPUs (Intel Xeon).", "Our DFT code, r²SCAN single point with band energies (12 atoms, 75 k-points, bands at 4 k-points): 18 s on 4 vCPUs (Intel Xeon).", "Our DFT code, r²SCAN DFPT Γ-point phonons, permittivity and Born charges with their ground state (12 atoms, 36 k-points, further k-points of its own for the field's response): 31 s on 16 vCPUs (Intel Xeon).", "pydefect, finite-size charge corrections, 7 runs: 2 s each on 4 vCPUs, summing to 14 s.", "Its runs, timed or not, include those on the perfect crystal, and any on an element, but not those behind its hull of competing phases."]}}